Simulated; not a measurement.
{"formula": "PbMnPaO6", "space_group": "C2", "property": "effective masses", "method": {"name": "r²SCAN without spin–orbit coupling or phonons, as the bare bands' conductivity masses, averaged over each edge's carriers at 300 K", "program": "The DFT code and BoltzTraP2 26.3.1", "known_error": "We have no test on magnets or on bands as narrow as its holes', whose masses depend strongly on the functional, and whose real carriers often hop as small polarons."}, "notes": ["A carrier's mass is the harmonic mean over directions.", "The distance to the next band is the least at one k-point, among the states within 0.1 eV of the edge.", "The moments are held in their order, which a real crystal may have lost at 300 K. Another order, even of nearly the same energy, can halve or double a heavy mass.", "In reality an actinide's 5f bands are much changed by spin–orbit coupling and by correlation, which are left out, so the figures for any edge that is made of them are only a rough guide.", "The remaining notes are on the crystal's structure and ground state.", "Few compounds of Pa have been made, so a missing competing phase is likelier than usual.", "r²SCAN can choose the wrong magnetic order, or give one to a crystal that really has none."], "caution": "Some of these results are doubtful; see the notes after them.", "values": {"electron_mass_mₑ": 1.5, "electron_masses_by_direction_mₑ": {"at 5° from the normal to the ab plane": 0.96, "along b": 2.0, "at 5° from a": 2.3}, "electron_density_of_states_mass_mₑ": 1.5, "effective_density_of_conduction_states_at_300_K_per_cm3": 4.7e+19, "distance_to_the_next_conduction_band_of_its_spin_eV": 0.21, "hole_mass_mₑ": 7.5, "hole_masses_by_direction_mₑ": {"at 12° from [10−1]": 4.0, "along b": 9.1, "at 5° from [101]": 25}, "hole_density_of_states_mass_mₑ": 8.6, "effective_density_of_valence_states_at_300_K_per_cm3": 6.4e+20, "distance_to_the_next_valence_band_of_its_spin_eV": 1.14}, "structure": {"cell": {"a": 5.454, "b": 8.986, "c": 4.833, "beta": 91.78}, "sites": [["Pb", "2a", 0, 0, 0], ["Mn", "2a", 0, 0.6612, 0], ["Pa", "2b", 0, 0.3335, 0.5], ["O", "4c", 0.1517, 0.5079, 0.2251], ["O", "4c", 0.1566, 0.8151, 0.228], ["O", "4c", 0.1654, 0.1676, 0.2552]], "relaxed_in": "r²SCAN", "starting_structure": "a calculated one from the Alexandria database"}, "ground_state": {"method": "r²SCAN", "program": "dft", "energy_above_hull_meV_per_atom": 180, "magnetic_order": "antiferromagnetic"}, "notes_on_the_results": {"notes": ["The gap of these bands, 1.18 eV, is well under HSE06's, 2.78, but HSE06 can overstate the gaps of such compounds, so either may be the nearer.", "The magnetic cell is twice as large as the crystal's primitive cell. That folds the bands, so the next band can be the same one, brought from another wavevector.", "The remaining notes are on the crystal's structure and ground state.", "The crystal's relaxation began in space group P312 with 9 atoms in the primitive cell, and didn't keep that symmetry.", "Against the structure on which the magnetic orders were first compared, the lowest one's relaxation strains the crystal by up to 3.5% and shifts atoms by up to 0.14 Å.", "Without a U, the gap in r²SCAN of a compound with moments on an open d shell can be several times too narrow."]}, "run_times": {"this_property": ["r²SCAN single point with band energies, 6 runs (18 atoms, 180 k-points, spin-polarised): from 41 s (bands at 1 k-point) to 3.0 min (bands at 320 k-points) on 16 vCPUs (Intel Xeon), summing to 11 min.", "BoltzTraP2, band interpolation and Boltzmann transport (18 atoms, 8 bands, 427 irreducible k-points): 10 s on 4 vCPUs (AMD EPYC).", "Together these used 2.9 vCPU-hours."]}}